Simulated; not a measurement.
{"formula": "GaAlVF6", "space_group": "P312", "property": "band gap and magnetic moments under pressure", "method": {"name": "r²SCAN+U (U = 1 eV on V), from cells of slightly less and more volume with the shape and atoms relaxed, at 0 K", "program": "dft", "known_error": "In our tests of r²SCAN on nine mostly stiff crystals without moments, the gap's dE/d ln V was on average 1.0 eV from the measured one and its dE/dP 7 meV per GPa, though a soft crystal's error per GPa can be many times that, and those tests say nothing of a magnet's slopes."}, "notes": ["The remaining notes are on the crystal's structure and ground state.", "In our tests on five chlorides and bromides, the gap in r²SCAN with a U was up to 1.5 eV too narrow. We have tested no fluoride, whose gap may be several eV too narrow.", "r²SCAN+U can choose the wrong magnetic order, or give one to a crystal that really has none."], "caution": "The crystal's structure or ground state is in some doubt; see the notes after the results.", "values": {"gap_slope_with_pressure_meV_per_GPa": 154, "gap_slope_with_log_volume_eV": -5.71, "least_direct_gap_slope_with_log_volume_eV": -5.82, "log_moment_slope_with_log_volume": 0.0, "hydrostatic_bulk_modulus_GPa": 37.2}, "structure": {"cell": {"a": 5.254, "c": 5.527}, "sites": [["Ga", "1a", 0, 0, 0], ["Al", "1d", "1/3", "2/3", 0.5], ["V", "1f", "2/3", "1/3", 0.5], ["F", "6l", 0.0386, 0.3893, 0.3157]], "relaxed_in": "r²SCAN+U (U = 1 eV on V)", "starting_structure": "a calculated one from the Alexandria database"}, "ground_state": {"method": "r²SCAN+U", "program": "dft", "energy_above_hull_meV_per_atom": 131, "band_gap_eV": 2.57, "magnetic_order": "ferromagnetic", "kind_of_order_is_decided_in_this_method": false}, "notes_on_the_results": {"notes": ["With 2% less and more volume (steps of 0.02 in ln V), and the shape and atoms relaxed, in the same magnetic order, the pressure changes by +0.78 and −0.71 GPa, which is a bulk modulus of 37.2 GPa. Each 1% of volume changes a by 0.11% and c by 0.79%.", "The r²SCAN+U gap changes by +113 meV when squeezed and by −116 meV when stretched, so dE/d ln V is −5.71 eV and dE/dP is 153.7 meV per GPa.", "The least direct gap changes by +115 meV when squeezed and by −118 meV when stretched, so its dE/d ln V is −5.82 eV and its dE/dP is 156.4 meV per GPa.", "The integral of the spin density's size, which is 0.34 μB per atom, changes by 0.00% when squeezed and by +0.01% when stretched, so d ln m/d ln V is 0.00. The net moment doesn't change.", "The remaining notes are on the crystal's structure and ground state.", "The magnetic order is undecided, since the lowest states are too close to rank with confidence.", "The gap depends on the order: in r²SCAN+U and on the same k-points, another state, with opposed spins and no net moment, has a gap that is 0.08 eV wider."]}, "run_times": {"this_property": ["r²SCAN+U relaxation in a fixed cell, 5 runs (9 atoms, 7×7×7 k-mesh, spin-polarised): from 11 s (1 step) to 21 s (4 steps) on 16 vCPUs (AMD EPYC), summing to 73 s.", "r²SCAN+U single point with band energies, 3 runs (9 atoms, 7×7×7 k-mesh, bands at 42 k-points, spin-polarised): 27 to 30 s each on 4 vCPUs (AMD EPYC), summing to 84 s.", "Together these used 25 vCPU-minutes."]}}